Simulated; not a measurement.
{"formula": "Ca2Ag7Zn", "space_group": "P-4m2", "property": "optical response and colour of a metal", "method": {"name": "r²SCAN", "program": "dft", "known_error": "In our tests on 21 metals, its reflectance near 633 nm missed the measured one by 4 percentage points in the median, but by 19 to 28 in copper, TiN and AuAl₂, and in an earlier test by 38 in VN."}, "notes": ["The spectrum is that of independent particles, without local fields or spin–orbit coupling. The free electrons' damping isn't calculated, but taken as 0.1 eV. The transitions between bands are smeared by 0.1 eV, and their lifetimes, which would smooth peaks and dips, are left out.", "A reflectance is a flat surface's at normal incidence, and the colour is that of its mirror reflection in daylight. They and ε are means over polarisations. The film is free-standing and has that mean ε, and the sunlight is AM1.5G. The sphere is far smaller than the wavelength, and a value for a range is a mean over photon energy.", "r²SCAN puts the filled d bands of Ag too high, so any transitions from them begin too low, in a true metal by some tenths of an eV.", "The lowest plasmon is taken as the first energy at which ε₁ rises through zero with an ε₂ under 2, or under 5 if that zero is sharp. The strongest peak of energy loss can lie far higher."], "structure": {"cell": {"a": 4.061, "c": 12.898}, "sites": [["Ca", "2g", 0, 0.5, 0.2541], ["Ag", "1a", 0, 0, 0], ["Ag", "1b", 0.5, 0.5, 0], ["Ag", "1c", 0.5, 0.5, 0.5], ["Ag", "2g", 0, 0.5, 0.6417], ["Ag", "2g", 0, 0.5, 0.851], ["Zn", "1d", 0, 0, 0.5]], "relaxed_in": "r²SCAN", "starting_structure": "a calculated one from the Alexandria database"}, "values": {"unscreened_plasma_energy_of_free_electrons_eV": 5.44, "least_unscreened_plasma_energy_over_polarisations_eV": 5.08, "polarisation_of_plasmon_and_onset": "along c", "lowest_plasmon_eV": 3.52, "interband_onset_eV": null, "width_of_clear_window_above_plasmon_eV": 0.0, "reflectance_percent": {"450 nm": 74, "550 nm": 79, "633 nm": 81, "650 nm": 81}, "permittivity_at_633_nm": {"ε1": -16, "ε2": 8.7}, "interband_ε2": {"0.5 eV": 77, "0.75 eV": 41, "1 eV": 28, "1.25 eV": 18, "1.5 eV": 14, "2 eV": 7.7, "3 eV": 2.6, "5 eV": 4.0}, "plasmonic_quality_−ε1/ε2_at_633_nm": 1.9, "colour_CIELAB": {"L*": 91, "a*": 0, "b*": 4, "C*": 4}, "sunlight_absorbed_by_an_opaque_piece_percent": 21, "daylight_through_a_10_nm_film_percent": 43, "width_of_hyperbolic_range_eV": 0.0, "absorption_of_a_small_sphere_in_water_um2_per_um3": {"400 to 700 nm": 36, "700 to 1350 nm": 3.2}, "mean_interband_ε2_from_800_to_2500_nm": 31}, "ground_state": {"method": "r²SCAN", "program": "dft", "energy_above_hull_meV_per_atom": 93, "magnetic_order": "none"}, "notes_on_the_results": {"notes": ["The free electrons' plasma energy is 5.44 eV (5.1 across c and 6.1 along c). The plasmon is given for light polarised along c, where the crystal conducts best. With the transitions between bands, the lowest plasmon lies at 3.52 eV, where that polarisation's ε₁ rises through zero and ε₂, with the free electrons' part, is 1.9. By axis, the lowest plasmons are: none under 8 eV across c and 3.52 eV along c.", "Up to 8 eV, the mean ε₂ of the transitions between bands has a local peak of 4.1 at 4.9 eV. For light polarised along c, the ε₂ of the transitions between bands is already over 1 at 0.3 eV, the lowest energy that is looked at, so no onset is given. It is over 1 at the plasmon, so no clear window, in which it would stay under 1, opens there.", "At 633 nm, depending on the polarisation, it reflects 79% across c and 84% along c, a contrast of 5 points.", "Between 0.5 and 5 eV, a small sphere of it in water absorbs with its most prominent peak at 3.17 eV, where its cross-section for each volume is 153 μm² per μm³ and ε is −3.1 + 1.4i for the polarisation that absorbs most. The sphere's plasmon needs ε₁ near −3.5 and a small ε₂.", "From 3.53 eV to 3.78 eV, ε₁ is negative for one polarisation and positive for another, and that is the widest of several such stretches. But to count as hyperbolic it has to be larger in size than ε₂ in both, and no such range is 0.05 eV wide. Within that stretch it comes nearest at 3.64 eV, where ε is −1.1 + 2.8i across c and 0.68 + 3.1i along c."]}, "run_times": {"this_property": ["r²SCAN single point with independent-particle optics (10 atoms, 288 k-points, 156 bands, k·p interpolation between the k-points): 2.6 min on 4 vCPUs (Intel Xeon)."]}}